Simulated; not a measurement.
{"formula": "BaAg2CuV2O8", "space_group": "P-1", "property": "relaxed structure and formation energy", "method": {"name": "r²SCAN", "program": "dft", "known_error": "On oxides and halides in our tests, it missed measured formation enthalpies by 0.07 eV per atom and volumes by 1% on average. Its competing phases and elements may have used any of our builds. Put on one zero, their energies agreed within 0.13 meV per atom in nine of ten, but about one magnetic run in fifty ended in another state."}, "notes": ["The hull is built from a list of measured and predicted phases of these elements, in the same method. Most of those were relaxed by a learned potential and then loosely by DFT, which in a few left the potential's cell as it was.", "In our tests the cohesive energies of 22 transition metals missed by 0.4 eV per atom on average, and a compound carries its elements' errors in proportion.", "A label such as Ag1 counts that element's sites, in the structure's order.", "Our list of phases has no other structure of this formula, so none was compared.", "r²SCAN binds monovalent Cu in oxides too weakly against divalent Cu and the metal, by about 0.1 eV for each Cu atom in our test against measurement. So it makes Cu₂O unstable against CuO and Cu, though the real one is stable.", "Its gap is called direct or indirect in the zone of the magnetic cell, which is twice as large as the crystal's primitive cell and folds its bands.", "r²SCAN can choose the wrong magnetic order, or give one to a crystal that really has none."], "caution": "Some of these results are doubtful; see the notes after them.", "structure": {"cell": {"a": 5.396, "b": 5.629, "c": 14.25, "alpha": 95.94, "beta": 90.85, "gamma": 117.09}, "sites": [["Ag", "2i", 0.2887, 0.5939, 0.0906], ["Ag", "2i", 0.3328, 0.6789, 0.5906], ["Ba", "2i", 0.0527, 0.0715, 0.7521], ["Cu", "1a", 0, 0, 0], ["Cu", "1b", 0, 0, 0.5], ["V", "2i", 0.3344, 0.6741, 0.3723], ["V", "2i", 0.3713, 0.7428, 0.875], ["O", "2i", 0.0746, 0.7512, 0.4153], ["O", "2i", 0.1831, 0.4551, 0.9242], ["O", "2i", 0.2586, 0.3542, 0.3902], ["O", "2i", 0.2811, 0.992, 0.9171], ["O", "2i", 0.2692, 0.1498, 0.1071], ["O", "2i", 0.2848, 0.6697, 0.7583], ["O", "2i", 0.3344, 0.0931, 0.5786], ["O", "2i", 0.3484, 0.7085, 0.2558]], "relaxed_in": "r²SCAN", "before_relaxation": {"source": "a calculated one from the Materials Project", "space_group": "P-1", "cell": {"a": 5.479, "b": 5.706, "c": 14.527, "alpha": 94.99, "beta": 90.49, "gamma": 117.82}, "sites": [["Ag", "2i", 0.3105, 0.6237, 0.0881], ["Ag", "2i", 0.3299, 0.6684, 0.5897], ["Ba", "2i", 0.0328, 0.0438, 0.7513], ["Cu", "1a", 0, 0, 0], ["Cu", "1b", 0, 0, 0.5], ["V", "2i", 0.3409, 0.6822, 0.3731], ["V", "2i", 0.3575, 0.7163, 0.8749], ["O", "2i", 0.0785, 0.7622, 0.4132], ["O", "2i", 0.1484, 0.4168, 0.919], ["O", "2i", 0.2604, 0.3603, 0.3961], ["O", "2i", 0.2659, 0.9663, 0.9152], ["O", "2i", 0.2845, 0.1809, 0.1006], ["O", "2i", 0.2989, 0.6634, 0.7573], ["O", "2i", 0.3234, 0.0785, 0.5807], ["O", "2i", 0.3546, 0.7051, 0.2564]]}}, "values": {"formation_energy_eV_per_atom": -1.989, "energy_above_hull_meV_per_atom": 13, "cohesive_energy_eV_per_atom": 5.11, "band_gap_eV": 1.15, "gap_is_direct": true, "least_direct_gap_eV": 1.15, "density_g_per_cm3": 5.62, "volume_Å3_per_atom": 13.66, "magnetic_order": "antiferromagnetic", "kind_of_order_is_decided_in_this_method": true, "net_moment_μB_per_formula_unit": 0.0, "dimensions_of_bonding": 3, "is_polar": false, "nearest_neighbours_Å": {"V–O": 1.68, "Cu–O": 1.92, "Ag–O": 2.31, "Ba–O": 2.69}, "neighbours": {"Ag1": "6 O (5 at 2.35 to 2.49 and 1 at 2.99 Å) [1 more O at 3.16 Å]", "Ag2": "8 O (4 at 2.31 to 2.41 and 4 at 3.00 to 3.14 Å) and 1 V at 3.11 Å [2 more O at 3.29 to 3.35 Å]", "Ba": "10 O at 2.69 to 3.05 Å", "Cu1": "6 O (2 at 1.92, 2 at 1.95 and 2 at 2.65 Å) [CuO₄ square]", "Cu2": "6 O (4 at 1.94 and 2 at 2.56 Å)", "V1": "4 O at 1.69 to 1.75 Å and 1 Ag at 3.11 Å [VO₄ tetrahedron, angles 104 to 112°]", "V2": "4 O at 1.68 to 1.75 Å [VO₄ tetrahedron]", "O1": "1 V at 1.75 Å, 1 Cu at 1.94 Å (V–O–Cu 145°), 2 Ag at 2.41 and 3.00 Å and 1 Ba at 2.87 Å", "O2": "1 V at 1.70 Å, 3 Ag (1 at 2.39, 1 at 2.44 and 1 at 2.99 Å), 1 Cu at 2.65 Å and 1 Ba at 2.94 Å", "O3": "1 V at 1.70 Å, 1 Ag at 2.31 Å, 1 Cu at 2.56 Å and 1 Ba at 2.81 Å", "O4, O5 and O7": "1 V at 1.74 to 1.75 Å, 1 Cu at 1.92 to 1.95 Å (V–O–Cu 134 to 151°), 1 Ag at 2.35 to 2.49 Å and 1 Ba at 2.69 to 2.91 Å", "O6 and O8": "1 V at 1.68 to 1.69 Å, 1 Ag at 2.35 to 2.41 Å (V–O–Ag 160°) and 2 Ba at 2.90 to 3.05 Å"}, "shortest_distances_of_other_pairs_Å": {"Ag–Cu": 3.09, "Cu–V": 3.39, "Ba–V": 3.54, "Ba–Cu": 3.57, "Ag–Ag": 3.7, "Ag–Ba": 3.74}, "lowest_mixture_of_other_formulas": [{"formula": "Ag3VO4", "space_group": "C2/c", "share_of_atoms": 0.381, "formation_energy_eV_per_atom": -1.264, "structure_is_from": "the Materials Project"}, {"formula": "Ba2V2O7", "space_group": "P-1", "share_of_atoms": 0.262, "formation_energy_eV_per_atom": -3.049, "structure_is_from": "the Materials Project"}, {"formula": "BaCuV2O7", "space_group": "Pnma", "share_of_atoms": 0.262, "formation_energy_eV_per_atom": -2.476, "structure_is_from": "the Materials Project"}, {"formula": "CuO", "space_group": "C2/c", "share_of_atoms": 0.095, "formation_energy_eV_per_atom": -0.771, "structure_is_from": "the Materials Project"}], "energy_above_that_mixture_meV_per_atom": 13}, "notes_on_the_results": {"notes": ["DFT reaches this structure both by itself and after a learned potential has taken the relaxation's first steps. No distortion of lower symmetry was looked for, except any that an order of spins or orbitals brings, so the crystal may be unstable against one.", "Through its 6 O, Ag1 shares a face with 1 Ba, edges with 2 Ag, 1 Ba, 2 Cu and 1 V, and corners with 2 Ag (Ag–O–Ag 167°), 2 Ba, 1 Cu and 4 V. Through its 8 O, Ag2 shares faces with 1 Ag, 1 Ba, 1 Cu and 1 V, edges with 2 Ag, 1 Ba, 2 Cu and 1 V, and corners with 2 Ag, 4 Ba and 3 V. Through its 10 O, Ba shares faces with 2 Ag and 2 Cu, edges with 2 Ag and 4 V, and corners with 6 Ag, 4 Ba and 2 V. Through its 6 O, Cu1 shares faces with 2 Ba, edges with 4 Ag, and corners with 2 Ag and 6 V. Through its 6 O, Cu2 shares faces with 2 Ag and 2 Ba, edges with 4 Ag, and corners with 6 V. Through its 4 O, V1 shares a face with 1 Ag, edges with 1 Ag and 2 Ba, and corners with 3 Ag, 1 Ba and 3 Cu. Through its 4 O, V2 shares edges with 1 Ag and 2 Ba, and corners with 4 Ag, 1 Ba and 3 Cu.", "The formation energy is relative to fcc Ag, bcc Ba, fcc Cu, bcc V and O₂ molecules.", "Without a U, the gap in r²SCAN of a compound with moments on an open d shell can be several times too narrow."]}, "run_times": {"relaxation_and_ground_state": ["The learned potential PET-OMat, first guess at the structure, which DFT may not use (28 atoms): 11 s on 4 vCPUs (AMD EPYC).", "r²SCAN single point, 25 runs: from 10 s (28 atoms, 32 k-points, light settings) to 1.8 min (56 atoms, 64 k-points, spin-polarised) on 16 vCPUs (AMD EPYC), summing to 14 min.", "r²SCAN relaxation, 2 runs (28 atoms, spin-polarised): 32 s (24 k-points, 6 steps) and 46 s (50 k-points, 8 steps) on 16 vCPUs (AMD EPYC).", "r²SCAN single point with band energies, 2 runs (56 atoms, 64 k-points, spin-polarised): 3.0 min (bands at 60 k-points) and 3.8 min (bands at 89 k-points) on 16 vCPUs (AMD EPYC).", "Together these used 6.0 vCPU-hours."]}}